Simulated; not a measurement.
{"formula": "PbCd2HfO6", "space_group": "R3", "property": "electric field gradients and quadrupole couplings", "method": {"name": "r²SCAN", "program": "dft", "known_error": "In our tests on 74 crystals, 83 quadrupole couplings of various elements lay typically 10% from the measured ones, and within 25% four times in five, though small ones can be far off."}, "notes": ["The gradients are for atoms at rest. Vzz is the tensor's principal value of largest size. A coupling is the size of eQVzz/h, for the isotope's tabulated quadrupole moment Q (Stone, IAEA, INDC(NDS)-0833, 2021). A site's number counts its element's sites in the structure's order.", "Spin–orbit coupling is left out, which can move the gradients at and beside Pb and Hf. In our tests it moved some heavy elements' by next to nothing, and Bi's in Bi₂Se₃ by over half.", "We haven't compared a gradient at Pb with measurement, so the known error doesn't cover it.", "The remaining notes are on the crystal's structure and ground state.", "The gap of an oxide of Zn, Cd, In or tetravalent Sn in r²SCAN is often half the real one."], "caution": "Some of these results are doubtful; see the notes after them.", "structure": {"cell": {"a": 5.615, "c": 14.531}, "sites": [["Pb", "3a", 0, 0, 0], ["Cd", "3a", 0, 0, 0.2247], ["Cd", "3a", 0, 0, 0.7229], ["Hf", "3a", 0, 0, 0.4998], ["O", "9b", 0.0084, 0.6211, 0.7641], ["O", "9b", 0.0262, 0.395, 0.2616]], "relaxed_in": "r²SCAN", "starting_structure": "a calculated one from the Alexandria database"}, "values": {"sites": {"Pb": {"Vzz_1e21_V_per_m2": 4.04, "asymmetry": 0.0}, "Cd1": {"Vzz_1e21_V_per_m2": 10.8, "asymmetry": 0.0}, "Cd2": {"Vzz_1e21_V_per_m2": 8.36, "asymmetry": 0.0}, "Hf": {"Vzz_1e21_V_per_m2": 3.38, "asymmetry": 0.0, "isotope": "177Hf", "quadrupole_coupling_size_MHz": 275, "highest_NQR_line_MHz": 59.0}, "O1": {"Vzz_1e21_V_per_m2": 4.32, "asymmetry": 1.0, "isotope": "17O", "quadrupole_coupling_size_MHz": 2.67, "highest_NQR_line_MHz": 0.707}, "O2": {"Vzz_1e21_V_per_m2": 7.06, "asymmetry": 0.6, "Vzz_axis": "towards a neighbouring Pb", "isotope": "17O", "quadrupole_coupling_size_MHz": 4.37, "highest_NQR_line_MHz": 1.23}}}, "ground_state": {"method": "r²SCAN", "program": "dft", "energy_above_hull_meV_per_atom": 39, "magnetic_order": "none"}, "notes_on_the_results": {"notes": ["By Löwdin's projections, O1's p orbital along the axis of Vzz holds 1.60 electrons, and the two across it 1.75 each on average; O2's p orbital along the axis of Vzz holds 1.56 electrons, and the two across it 1.78 each on average. These counts move charge from anions to cations, so they compare only between sites with like neighbours, and to about 0.03 electron. In our tests such counts followed large changes of a gradient, but not always those of about 10%.", "Where the asymmetry is near 1, Vzz's sign and axis say little."]}, "run_times": {"this_property": ["r²SCAN single point with electric field gradients (10 atoms, 7×7×7 k-mesh): 33 s on 4 vCPUs (Intel Xeon).", "r²SCAN single point (10 atoms, 7×7×7 k-mesh): 38 s on 4 vCPUs (Intel Xeon).", "Together these used 4.7 vCPU-minutes."]}}